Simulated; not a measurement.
{"formula": "WRu2Ir", "space_group": "Ama2", "property": "relaxed structure and formation energy", "method": {"name": "r²SCAN", "program": "dft", "known_error": "On alloys and other crystals with few anions or none in our tests, it missed measured formation enthalpies by 0.05 eV per atom and volumes by 1.5% on average. Its competing phases and elements may have used any of our builds. Put on one zero, their energies agreed within 0.13 meV per atom in nine of ten, but about one magnetic run in fifty ended in another state."}, "notes": ["A learned potential took the relaxation's first steps, and DFT finished it. No distortion of lower symmetry was looked for, except any that an order of spins or orbitals brings, so the crystal may be unstable against one.", "The values with spin–orbit coupling rest on a further run, with no atom moved. All the others leave it out.", "The hull is built from a list of measured and predicted phases of these elements, in the same method. Most of those were relaxed by a learned potential and then loosely by DFT, which in a few left the potential's cell as it was.", "In our tests the cohesive energies of 22 transition metals missed by 0.4 eV per atom on average, and a compound carries its elements' errors in proportion.", "The states at the Fermi level are averaged over about 0.1 eV.", "A label such as Ru1 counts that element's sites, in the structure's order.", "The formation energy is relative to bcc W, hcp Ru and fcc Ir."], "structure": {"cell": {"a": 4.354, "b": 9.502, "c": 5.473}, "sites": [["W", "4b", 0.25, 0.1675, 0], ["Ru", "4b", 0.25, 0.1666, 0.4978], ["Ru", "4b", 0.25, 0.4159, 0.7488], ["Ir", "4b", 0.25, 0.4165, 0.2465]], "relaxed_in": "r²SCAN", "before_relaxation": {"source": "a calculated one from the Open Quantum Materials Database", "space_group": "Ama2", "cell": {"a": 4.386, "b": 9.567, "c": 5.512}, "sites": [["W", "4b", 0.25, 0.1669, 0], ["Ru", "4b", 0.25, 0.1663, 0.498], ["Ru", "4b", 0.25, 0.4161, 0.7493], ["Ir", "4b", 0.25, 0.4165, 0.2463]]}}, "values": {"formation_energy_eV_per_atom": -0.228, "energy_above_hull_meV_per_atom": 13, "cohesive_energy_eV_per_atom": 7.15, "band_gap_eV": 0.0, "states_at_fermi_level_per_eV_per_atom": 0.63, "unenhanced_sommerfeld_coefficient_mJ_per_K2_per_mol_of_atoms": 1.48, "density_g_per_cm3": 16.96, "volume_Å3_per_atom": 14.15, "magnetic_order": "none", "formation_energy_with_spin_orbit_eV_per_atom": -0.224, "band_gap_with_spin_orbit_eV": 0.0, "states_at_fermi_level_with_spin_orbit_per_eV_per_atom": 0.63, "dimensions_of_bonding": 3, "is_polar": true, "nearest_neighbours_Å": {"Ru–Ir": 2.69, "Ru–Ru": 2.69, "W–Ru": 2.69}, "neighbours": {"W": "8 Ru at 2.69 to 2.75 Å and 4 Ir (2 at 2.70, 1 at 2.72 and 1 at 2.76 Å) [anticuboctahedron]", "Ru1": "4 Ru (2 at 2.69 and 2 at 2.74 Å), 4 Ir (2 at 2.69 and 2 at 2.74 Å) and 4 W (2 at 2.69, 1 at 2.72 and 1 at 2.75 Å) [anticuboctahedron]", "Ru2": "6 Ru (2 at 2.69, 2 at 2.70 and 2 at 2.74 Å), 4 W (2 at 2.69, 1 at 2.73 and 1 at 2.75 Å) and 2 Ir at 2.72 and 2.75 Å [anticuboctahedron]", "Ir": "6 Ru at 2.69 to 2.75 Å, 2 Ir at 2.69 Å and 4 W (2 at 2.70, 1 at 2.72 and 1 at 2.76 Å) [anticuboctahedron]"}, "shortest_distances_of_other_pairs_Å": {"W–W": 3.83}, "lowest_mixture_of_other_formulas": [{"formula": "W2Ru3Ir3", "space_group": "Pm", "share_of_atoms": 0.5, "formation_energy_eV_per_atom": -0.305, "structure_is_from": "OQMD"}, {"formula": "W2Ru5Ir", "space_group": "Amm2", "share_of_atoms": 0.5, "formation_energy_eV_per_atom": -0.146, "structure_is_from": "OQMD"}], "energy_above_that_mixture_meV_per_atom": -2}, "notes_on_the_results": {"notes": ["The crystal lies 13 meV per atom above another structure of this formula, one built by analogy with a form of WOs₂Ir, in space group Cmcm. That structure has a formation energy of −0.241 eV per atom and 14.1 Å³ per atom, and is listed with 8 atoms in its primitive cell. On its own mesh of k-points, that structure's gap is zero in r²SCAN.", "The relaxed crystal is itself among the listed phases, one from OQMD.", "No lower state came from starting with parallel or opposed spins."]}, "run_times": {"relaxation_and_ground_state": ["The learned potential PET-MAD, first guess at the structure, which DFT may not use (8 atoms): 14 s on 4 vCPUs (AMD EPYC).", "r²SCAN single point, 9 runs (8 atoms): from 18 s (300 k-points, light settings) to 45 s (864 k-points) on 4 vCPUs, summing to 3.8 min.", "r²SCAN single point, 2 runs (16 atoms, 150 k-points, spin-polarised, light settings): 14 to 20 s each on 16 vCPUs.", "r²SCAN relaxation, 2 runs (8 atoms): 14 s (864 k-points, 4 steps) and 15 s (320 k-points, 5 steps) on 16 vCPUs (AMD EPYC).", "r²SCAN single point with band energies (8 atoms, 441 k-points, bands at 317 k-points): 13 s on 16 vCPUs (AMD EPYC).", "r²SCAN single point with density of states (8 atoms, 189 k-points, 1,512-point k-mesh for the density of states): 39 s on 4 vCPUs (Intel Xeon).", "r²SCAN+SOC single point with density of states (8 atoms, 189 k-points, 1,512-point k-mesh for the density of states): 25 s on 16 vCPUs (AMD EPYC).", "Together these used 46 vCPU-minutes."]}}